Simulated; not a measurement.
{"property": "capture of carriers at a defect's level", "host": "germanium", "formula": "Ge", "space_group": "Fd-3m", "defect": "an interstitial vanadium (V, which isn't a vacancy)", "symbol": "V_i", "level": "(+2/+1)", "series": ["Capture at the levels of V_i in germanium", "Capture at the (+2/+1) level of V_i in germanium, alone and with a neighbouring defect", "Capture at the (+2/+1) level of interstitials in germanium", "Capture at the (+2/+1) level of interstitial V, in several hosts"], "method": "Every value is calculated by DFT, and not measured, in our plane-wave PAW DFT code. Each is under its method's name: the screened hybrid HSE06; DD-r²SCAN, which is r²SCAN with a share of 1/ε∞ = 0.065 of unscreened exact exchange; the middle-range hybrid HISS; or plain r²SCAN, whose gap is too narrow. The cell has 216 sites, on the measured lattice (at 298 K, doi:10.1107/S0021889875010965), with a shifted 2×2×2 k-mesh and smooth cutoffs centred on 360 eV (HSE06 and HISS) and 390 eV (DD-r²SCAN and r²SCAN). The defect's runs and the band edges take large frozen cores for Ge. Each charge's start came from a search of many sites, shapes and spins in r²SCAN and HSE06. HSE06 relaxed those starts. To find two states that a downhill path joins, one charge's structure is then given the other charge and relaxed. Each method relaxed both states at those spins, and followed each along the line through the minima, with closed shells kept unpolarised. Lower electronic states were searched for at both minima's structures, and not at the other points. The points take a looser SCF tolerance than the default, which moved a test's energy by under 0.2 meV. Where the carrier leaves its orbital on the defect, the difference of the two curves is extended as a straight line. Levels have Kumagai and Oba's correction (Phys. Rev. B 89, 195205), and count from that method's own band edges. Cross-sections follow Alkauskas, Yan and Van de Walle (Phys. Rev. B 90, 075202), on each method's anharmonic curves. All take HSE06's electron–phonon coupling with the bands within 26 meV of the edge, uncorrected for the cell's charge, and a point charge's Sommerfeld factor at HSE06's harmonic mean mass. That analysis is by our own code. There is no spin–orbit coupling, dispersion term, vibrational entropy or narrowing of the gap by vibrations.", "lab_check": {"result": "This kind missed most of the marks that were set before it was compared with measurements. Only its levels passed. The figures are HSE06's, mostly for Si, Ge and GaN, and no gate oxide or silicon nitride was checked.", "levels": "Passed in HSE06 and DD-r²SCAN, and missed in the other two. 55 of 57 were found, and missed by 0.13 eV on average (10% of the gap), and by up to 0.67. DD-r²SCAN's missed by 0.13, HISS's by 0.18 and r²SCAN's by 0.28. Differences within a host missed by 0.14 eV, which is 90% of their mean size, though those over 0.2 eV had the right sign in 93% of pairs. The only three in oxides (Ga₂O₃ and ZnO) were all about 0.4 eV too shallow (34 to 71% of their depth). HSE06's gaps of GaN and AlN are 8% too narrow, and the other hybrids' 5 to 16% too wide. Oxides' gaps may be further off.", "relaxation_energies": "Missed. 20 were too large by 0.17 eV on average (53% of the measured mean), as an offset and not a factor, and the other hybrids' were larger still. In GaN about 0.07 eV of that comes from how the measured ones are defined. Changes within a host were good to 28%, and those over 0.1 eV had the right sign in 96% of pairs. Ten phonon energies were 37% too low, largely as they leave out the ions beyond the cell.", "light": "Missed. All 16 energies were too low, by 0.45 eV on average (17%; DD-r²SCAN's missed by 12% and HISS's by 11%) and by up to 1.3 in ZnO, though changes over 0.2 eV within a host all had the right sign. Ten widths in GaN were within 11% on average, but their order was unreliable.", "cross_sections": "Missed badly. 30 of 44 got a value. The 16 that release under three times their relaxation energy were off by a median factor of 10, and by up to 10⁵. The other 14 were off by a median factor of about 6,000, and by up to 10¹⁰ or more, nearly all too low, as were all 7 at attractive centres.", "barriers": "Missed. The cross-sections' own had a value for only 11, which missed by 0.02 eV on average, or as much as their size. Of the 16 classical barriers on the curves, 8 were under 0.1 eV, and the rest were 0.12 to 2.3 eV. So a high barrier or a small cross-section here doesn't show that the real capture is slow."}, "known_error": "A random sample, of 69 levels of 25 defects, was repeated in HSE06 in a cell about twice as large, at one k-point. In gaps over 2 eV the levels moved by 0.3% of the gap on average, the relaxation energies by 1.5% of their mean and the barriers by 5% of theirs. In narrower gaps those were 1.3%, 7% and 27%, the last mostly in a few cases. Cross-sections typically moved under twofold, but at worst by over 10⁵ (in Ge). By the later, fuller set of those repeats, about one in nine distances between the minima, and one in seven Huang–Rhys factors, moved by 10% or more. Searching 26 crossings in all coordinates changed their barriers by about 20% of their mean, and lowered 5 by over 0.1 eV. In a small cell, VASP's HSE06 repeated 172 sums of the two relaxation energies to 0.3% of their mean in the wider gaps, and to 0.5% in the narrower. In one more it ended in another electronic state, and was 55% higher. A barrier that rests on an extended curve is rough. Searching 47 defects again, with three times the random moves, found a state that was over 0.1 eV lower at 5 of their 154 stable charges (3%), all in oxides.", "definitions": "Q is the mass-weighted distance along the straight line from the higher charge's minimum (x = 0) to the lower's (x = 1). A charge's relaxation energy is its energy at the other's structure above its own minimum. Its phonon energy is from the cell's curvature along Q about that minimum, and its Huang–Rhys factor counts the phonons in its relaxation. A barrier on the curves is the least classical energy at which the two states meet, with the carrier at its band's edge. Tunnelling or a crossing off the line can make a real activation energy far lower, and a repulsive centre's field adds to it. Marcus's is (released − λ)²/4λ, for the mean relaxation energy λ, where the two are within twofold. A capture is inverted if it releases more than the final charge's relaxation energy. Light's energies are vertical ones, between the level and that band's edge. They're given where they lie in the gap and both charges keep the carrier on the defect, and don't show that it glows. A width is at half height, for a Gaussian. It takes one vibration along the line for all those in the cell, and so is narrower than they would give wherever soft and stiff ones both take part. A cross-section is for direct capture by many phonons alone, into one final structure, and is the coefficient over √(3kT/m), with the density-of-states mass. It leaves out capture through excited or hydrogen-like states, other vibrations, Auger capture and light, so a real one can be far larger. The carrier is taken to be in its band, though many oxides trap holes by themselves. A host's atom between the sites, with an empty site beside it, has sometimes just swung aside by about 1 Å, with its bonds whole. A small v is a vacancy.", "band_gap_eV": {"HSE06": 0.79, "DD-r²SCAN": 0.7, "HISS": 1.06, "r²SCAN": 0.45}, "level_above_valence_band_eV": {"HSE06": 0.31, "DD-r²SCAN": 0.29, "HISS": 0.47, "r²SCAN": 0.17}, "distance_between_the_minima_u½Å": {"HSE06": 0.7, "DD-r²SCAN": 0.67, "HISS": 0.76, "r²SCAN": 0.62}, "longest_move_of_an_atom_Å": {"HSE06": 0.02, "DD-r²SCAN": 0.02, "HISS": 0.02, "r²SCAN": 0.01}, "states": [{"charge": 2, "net_spin_μB": 3, "structure_in_HSE06": "One V lies between the sites, with 10 Ge at 2.59 to 2.87 Å.", "relaxation_energy_eV": {"HSE06": 0.02, "DD-r²SCAN": 0.01, "HISS": 0.02, "r²SCAN": 0.01}, "phonon_energy_meV": {"HSE06": 17, "DD-r²SCAN": 17, "HISS": 17, "r²SCAN": 17}, "Huang_Rhys_factor": {"HSE06": 0.97, "DD-r²SCAN": 0.89, "HISS": 1.2, "r²SCAN": 0.79}}, {"charge": 1, "net_spin_μB": 4, "structure_in_HSE06": "One V lies between the sites, with 10 Ge at 2.58 to 2.86 Å.", "relaxation_energy_eV": {"HSE06": 0.02, "DD-r²SCAN": 0.01, "HISS": 0.02, "r²SCAN": 0.01}, "phonon_energy_meV": {"HSE06": 17, "DD-r²SCAN": 17, "HISS": 17, "r²SCAN": 17}, "Huang_Rhys_factor": {"HSE06": 0.96, "DD-r²SCAN": 0.86, "HISS": 1.2, "r²SCAN": 0.75}}], "electron_capture": {"reaction": "V_i(+2) + e⁻ → V_i(+1)", "centre": "attractive", "energy_released_eV": {"HSE06": 0.48, "DD-r²SCAN": 0.41, "HISS": 0.6, "r²SCAN": 0.28}, "barrier_rests_on_an_extended_curve_in": "HSE06, DD-r²SCAN, HISS and r²SCAN", "barrier_on_the_curves_eV": {"HSE06": "over 2.5", "DD-r²SCAN": "over 2.5", "HISS": "over 2.5", "r²SCAN": 1.38}, "Marcus's_barrier_eV": {"HSE06": "over 2.5", "DD-r²SCAN": "over 2.5", "HISS": "over 2.5", "r²SCAN": 1.33}, "emitted_light_eV": {"HSE06": 0.46, "DD-r²SCAN": 0.4, "HISS": 0.58, "r²SCAN": 0.26}, "its_width_at_0_K_eV": {"HSE06": 0.04, "DD-r²SCAN": 0.04, "HISS": 0.04, "r²SCAN": 0.03}, "absorbed_light_that_frees_the_carrier_eV": {"HSE06": 0.5, "DD-r²SCAN": 0.43, "HISS": 0.62, "r²SCAN": 0.29}, "doubts_on_the_cross_section": "In HSE06 the capture releases over three times its relaxation energy, where one vibration gives far too little, and other routes usually take over. The coupling is that of one of several orbitals of nearly the same energy, so the carrier's own may differ. An attractive centre often captures much faster through its hydrogen-like states.", "direct_multiphonon_cross_section_at_300_K_cm²": {"HSE06": "under 1e-24", "DD-r²SCAN": "under 1e-24", "HISS": "under 1e-24", "r²SCAN": "under 1e-24"}, "in_HSE06": {"coupling_eV_per_u½Å": 0.0017, "coupling_taken_at": "V_i(+2)", "Sommerfeld_factor_at_300_K": 7.4}}, "hole_capture": {"reaction": "V_i(+1) + h⁺ → V_i(+2)", "centre": "repulsive", "energy_released_eV": {"HSE06": 0.31, "DD-r²SCAN": 0.29, "HISS": 0.47, "r²SCAN": 0.17}, "barrier_on_the_curves_eV": {"HSE06": 1.38, "DD-r²SCAN": 1.39, "HISS": 2.42, "r²SCAN": 0.5}, "Marcus's_barrier_eV": {"HSE06": 1.36, "DD-r²SCAN": 1.29, "HISS": "over 2.5", "r²SCAN": 0.47}, "emitted_light_eV": {"HSE06": 0.3, "DD-r²SCAN": 0.27, "HISS": 0.45, "r²SCAN": 0.16}, "its_width_at_0_K_eV": {"HSE06": 0.04, "DD-r²SCAN": 0.04, "HISS": 0.04, "r²SCAN": 0.03}, "absorbed_light_that_frees_the_carrier_eV": {"HSE06": 0.33, "DD-r²SCAN": 0.3, "HISS": 0.49, "r²SCAN": 0.18}, "doubts_on_the_cross_section": "In HSE06 the capture releases over three times its relaxation energy, where one vibration gives far too little, and other routes usually take over. The coupling along the line is very weak, as it is where symmetry forbids it, so other vibrations, or a band just past the edge, may carry the capture. The coupling is that of one of several orbitals of nearly the same energy, so the carrier's own may differ.", "direct_multiphonon_cross_section_at_300_K_cm²": {"HSE06": "under 1e-24", "DD-r²SCAN": "under 1e-24", "HISS": "under 1e-24", "r²SCAN": 2.1e-22}, "in_HSE06": {"coupling_eV_per_u½Å": 0.0003, "coupling_taken_at": "V_i(+2)", "Sommerfeld_factor_at_300_K": 0.24}}, "agreement_between_methods": {"the_level_lies": {"in the gap's lower half": "HSE06, DD-r²SCAN, HISS and r²SCAN"}, "the_lower_barrier_on_the_curves_is": {"the hole's": "HSE06, DD-r²SCAN, HISS and r²SCAN"}, "the_electron's_capture_is": {"inverted": "HSE06, DD-r²SCAN, HISS and r²SCAN"}, "the_hole's_capture_is": {"inverted": "HSE06, DD-r²SCAN, HISS and r²SCAN"}, "range_of_λ_among_the_hybrids_as_percent_of_its_mean": 31}, "atoms_in_HSE06": {"orbital_that_takes_the_carrier": "By Löwdin's projections at x = 0.5 and one k-point, which can make like atoms differ, it has 63% on V1 (mostly d), and 4% on the half of the atoms that is furthest from the defect.", "bonds_and_near_distances_that_change_most_Å_from_+2_to_+1": ["Ge9–V1 2.865 → 2.852", "Ge7–V1 2.865 → 2.852", "Ge1–Ge11 2.440 → 2.430", "Ge2–Ge12 2.440 → 2.430", "Ge4–Ge14 2.440 → 2.430", "Ge13–Ge3 2.440 → 2.430"], "columns": "atom | place at x = 0, in Å from the defect's middle | move to x = 1, in Å | moments at x = 0 and 1, in μB", "nearest_atoms": ["V1 | 0.00 0.00 0.00 | 0.00 0.00 0.00 | 2.43 2.86", "Ge1 | -1.49 -1.49 -1.49 | 0.00 0.00 0.01 | 0.04 0.08", "Ge2 | 1.49 -1.49 1.49 | 0.00 0.00 -0.01 | 0.04 0.08", "Ge3 | 1.49 1.49 -1.49 | 0.00 0.00 0.02 | 0.04 0.08", "Ge4 | -1.49 1.49 1.49 | 0.00 0.00 -0.02 | 0.04 0.08", "Ge5 | 0.00 -2.86 0.00 | 0.00 0.00 0.00 | 0.05 0.08", "Ge6 | 2.86 0.00 0.00 | 0.00 0.00 0.00 | 0.05 0.08", "Ge7 | 0.00 0.00 -2.87 | 0.00 0.00 0.01 | 0.05 0.07", "Ge8 | -2.87 0.00 0.00 | 0.00 0.00 0.00 | 0.05 0.08", "Ge9 | 0.00 0.00 2.87 | 0.00 0.00 -0.01 | 0.05 0.07", "Ge10 | 0.00 2.87 0.00 | 0.00 0.00 0.00 | 0.05 0.08", "Ge11 | -2.90 -2.90 -2.90 | 0.01 0.01 0.01 | 0.01 0.01", "Ge12 | 2.90 -2.90 2.90 | -0.01 0.01 -0.01 | 0.01 0.01", "Ge13 | 2.90 2.90 -2.90 | -0.01 -0.01 0.01 | 0.01 0.01", "Ge14 | -2.90 2.90 2.90 | 0.01 -0.01 -0.01 | 0.01 0.01"]}, "curves_in_HSE06": {"columns": "x | Q in u½Å | the cell's energy in eV above its own minimum, of V_i(+2) | of V_i(+1). Brackets mark a point that the curve leaves out, as one charge's electrons are changing their state there or before it, and a dash one that wasn't obtained.", "points": ["-13.07 | -9.10 | 2.593 | (2.856)", "-9.52 | -6.62 | 1.394 | 1.696", "-6.18 | -4.30 | 0.595 | 0.802", "-2.95 | -2.06 | 0.138 | 0.247", "0.00 | 0.00 | 0.000 | 0.016", "0.50 | 0.35 | 0.004 | 0.004", "1.00 | 0.70 | 0.016 | 0.000", "3.96 | 2.76 | 0.254 | 0.142", "7.07 | 4.92 | 0.818 | 0.604", "10.19 | 7.09 | 1.719 | 1.404", "13.45 | 9.36 | 3.020 | 2.604"]}, "host_crystal": {"primitive_cell_Å": ["0.0000 2.8289 -2.8289", "-2.8285 -2.8288 0.0000", "0.0000 2.8289 2.8289"], "supercell_matrix": [[3, 6, 3], [3, 0, 3], [3, 0, -3]], "nearest_image_Å": 17, "means_over_directions_in_HSE06": {"optical_permittivity": 15.36, "static_permittivity": 15.4}, "masses_of_one_band_and_valley_in_HSE06": {"electron": {"density_of_states": 0.21, "harmonic_mean": 0.12}, "hole": {"density_of_states": 0.39, "harmonic_mean": 0.077}}}, "run_times": ["HSE06 relaxation and search for lower electronic states in our DFT code, 3 runs (217 atoms): 41 to 167 s each on one H200.", "HSE06 in our DFT code: both charges' relaxations, the points of both curves, and the searches for lower electronic states (217 atoms): 575 s on one H200.", "HSE06 relaxation of the perfect supercell, and band edges in the primitive cell, in our DFT code (216 atoms): 15 s on one H100.", "HSE06 electron–phonon couplings with the band edges in our DFT code (217 atoms): 361 s on one H200.", "DD-r²SCAN in our DFT code: both charges' relaxations, the points of both curves, and the searches for lower electronic states (217 atoms): 702 s on one H200.", "DD-r²SCAN relaxation of the perfect supercell, and band edges in the primitive cell, in our DFT code (216 atoms): 21 s on one H200.", "HISS in our DFT code: both charges' relaxations, the points of both curves, and the searches for lower electronic states (217 atoms): 602 s on one H200.", "HISS relaxation of the perfect supercell, and band edges in the primitive cell, in our DFT code (216 atoms): 36 s on one H200.", "r²SCAN in our DFT code: both charges' relaxations, the points of both curves, and the searches for lower electronic states (217 atoms): 3,182 s on 32 vCPUs (AMD EPYC).", "r²SCAN relaxation of the perfect supercell, and band edges in the primitive cell, in our DFT code (216 atoms): 46 s on 32 vCPUs (AMD EPYC)."]}